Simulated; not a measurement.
{"formula": "MgZrAu2", "space_group": "Fm-3m", "property": "relaxed structure and formation energy", "method": {"name": "r²SCAN", "program": "our DFT code", "known_error": "On alloys and other crystals with few anions or none in our tests, it missed measured formation enthalpies by 0.05 eV per atom and volumes by 1.5% on average. Its competing phases and elements may have used one too. Put on one zero, their energies agreed within 0.13 meV per atom in nine of ten, but about one magnetic run in fifty ended in another state."}, "notes": ["A learned potential took the relaxation's first steps, and DFT finished it. No distortion of lower symmetry was looked for, except any that an order of spins or orbitals brings, so the crystal may be unstable against one.", "The values with spin–orbit coupling rest on a further run, with no atom moved. All the others leave it out. In our tests on six compounds, our DFT code and VASP differed by 0.01 eV per atom on average in the coupling's effect on the formation energy.", "The hull is built from a list of measured and predicted phases of these elements, in the same method. Most of those were relaxed by a learned potential and then loosely by DFT, which in a few left the potential's cell as it was.", "In our tests the cohesive energies of 22 transition metals missed by 0.4 eV per atom on average, and a compound carries its elements' errors in proportion.", "The states at the Fermi level are averaged over about 0.1 eV.", "The formation energy is relative to hcp Mg, ω-Zr (lower in r²SCAN than its usual form) and fcc Au.", "Our list of phases has no other structure of this formula, so none was compared.", "The relaxed crystal is itself among the listed phases, one from the Materials Project."], "values": {"formation_energy_eV_per_atom": -0.644, "energy_above_hull_meV_per_atom": 0, "cohesive_energy_eV_per_atom": 4.21, "band_gap_eV": 0.0, "states_at_fermi_level_per_eV_per_atom": 0.46, "unenhanced_sommerfeld_coefficient_mJ_per_K2_per_mol_of_atoms": 1.07, "density_g_per_cm3": 11.3, "volume_Å3_per_atom": 18.72, "magnetic_order": "none", "formation_energy_with_spin_orbit_eV_per_atom": -0.67, "band_gap_with_spin_orbit_eV": 0.0, "states_at_fermi_level_with_spin_orbit_per_eV_per_atom": 0.49, "dimensions_of_bonding": 3, "is_polar": false, "nearest_neighbours_Å": {"Mg–Au": 2.9, "Zr–Au": 2.9}, "neighbours": {"Mg": "8 Au at 2.90 Å and 6 Zr at 3.35 Å", "Zr": "8 Au at 2.90 Å and 6 Mg at 3.35 Å", "Au": "4 Zr at 2.90 Å, 4 Mg at 2.90 Å and 6 Au at 3.35 Å"}, "lowest_mixture_of_other_formulas": [{"formula": "Zr7Au10", "space_group": "Cmce", "share_of_atoms": 0.567, "formation_energy_eV_per_atom": -0.652, "structure_is_by_analogy": true}, {"formula": "Mg5Au3", "space_group": "I4/mcm", "share_of_atoms": 0.4, "formation_energy_eV_per_atom": -0.542, "structure_is_from": "Alexandria"}, {"formula": "ZrAu", "space_group": "P4/nmm", "share_of_atoms": 0.033, "formation_energy_eV_per_atom": -0.599, "structure_is_by_analogy": true}], "energy_above_that_mixture_meV_per_atom": -37}, "structure": {"cell": {"a": 6.691}, "sites": [["Mg", "4a", 0, 0, 0], ["Zr", "4b", 0.5, 0.5, 0.5], ["Au", "8c", 0.25, 0.25, 0.25]], "relaxed_in": "r²SCAN", "before_relaxation": {"source": "a calculated one from the Alexandria database", "space_group": "Fm-3m", "cell": {"a": 6.74}, "sites": [["Mg", "4a", 0, 0, 0], ["Zr", "4b", 0.5, 0.5, 0.5], ["Au", "8c", 0.25, 0.25, 0.25]]}}, "notes_on_the_results": {"notes": ["No lower state came from starting with parallel or opposed spins."]}, "run_times": {"relaxation_and_ground_state": ["The learned potential PET-MAD, first guess at the structure, which DFT may not use (4 atoms): 10 s on 4 vCPUs (Intel Xeon).", "Our DFT code, r²SCAN single point, 8 runs: from 4 s (4 atoms, 432 k-points, light settings) to 15 s (8 atoms, 216 k-points, spin-polarised, light settings) on 4 vCPUs (AMD EPYC), summing to 61 s.", "Our DFT code, r²SCAN relaxation, 2 runs (4 atoms, 4 steps): 7 s (8×8×8 k-mesh) and 13 s (14×14×14 k-mesh) on 4 vCPUs (AMD EPYC).", "Our DFT code, r²SCAN single point with band energies (4 atoms, 9×9×9 k-mesh, bands at 108 k-points): 7 s on 4 vCPUs (AMD EPYC).", "Our DFT code, r²SCAN single point with density of states (4 atoms, 12×12×12 k-mesh): 12 s on 4 vCPUs (AMD EPYC).", "Our DFT code, r²SCAN+SOC single point with density of states (4 atoms, 12×12×12 k-mesh): 8 s on 16 vCPUs (AMD EPYC).", "Together these used 9.5 vCPU-minutes."]}}